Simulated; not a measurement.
{"formula": "TlSe", "space_group": "I4/mcm", "property": "relaxed structure and ground state", "method": {"name": "rVV10", "program": "VASP 6.6.1", "in_general": "The crystal is relaxed with density functional theory in VASP, a plane-wave PAW code, using rVV10, a nonlocal van der Waals functional, with spin. DFT starts from a learned potential's guess (PET-MAD or PET-OMat) where that lies near the starting structure, and from the starting structure too where the guess goes far. A few collinear magnetic orders are tried wherever a moment survives, and the relaxation keeps the starting symmetry unless such an order lowers it. All this is at 0 K, for perfectly ordered crystals, without zero-point energy, spin–orbit coupling or a Hubbard U. VASP gives the energies, forces and stresses, and our own optimiser moves the atoms and the cell, with the stress corrected for the finite cutoff."}, "values": {"volume_Å3_per_atom": 29.89, "density_g_per_cm3": 7.87, "formation_energy_eV_per_atom": -0.254, "band_gap_eV": 0.0, "magnetic_order": "none"}, "structure": {"cell": {"a": 8.162, "c": 7.179}, "sites": [["Tl", "4a", 0, 0, 0.25], ["Tl", "4b", 0, 0.5, 0.25], ["Se", "8h", 0.1829, 0.6829, 0]], "relaxed_in": "rVV10", "starting_structure": "a measured one from the Crystallography Open Database", "before_relaxation": {"space_group": "I4/mcm", "cell": {"a": 8.02, "c": 6.971}, "sites": [["Tl", "4a", 0, 0, 0.25], ["Tl", "4b", 0, 0.5, 0.25], ["Se", "8h", 0.1784, 0.6784, 0]]}}, "measured": ["Measured at an unlisted temperature: a = 8.020 Å and c = 6.971 Å (Bradtmöller et al., Zeitschrift für anorganische und allgemeine Chemie 620, 1073, 1994; COD 1523293). The relaxed volume is 6.7% larger. In the measured cell, the relaxed fractional coordinates put every atom within 0.06 Å of its measured place."], "notes_on_the_results": {"notes": ["Relaxed TlSe: space group I4/mcm, 8 atoms in the primitive cell, 29.89 Å³ per atom, 7.87 g/cm³", "Neighbours: Tl1 has 8 Se at 3.49 Å and 2 Tl at 3.59 Å. Tl2 has 4 Se at 2.77 Å [TlSe₄ tetrahedron, angles 99 to 115°]. Se has 6 Tl (2 at 2.77 and 4 at 3.49 Å, the nearest two 81° apart).", "Formation energy: −0.254 eV per atom, from hcp Tl (space group P6_3/mmc) and trigonal Se (space group P3_121).", "Magnetism: no moments survive from a start with parallel spins.", "Band gap (rVV10): none, as the valence and conduction bands overlap, by at least 0.17 eV. The density of states at the Fermi level, averaged over about 0.1 eV, is 0.05 per eV per atom."]}, "run_times": {"this_calculation": ["VASP, rVV10 single point (8 atoms, 3×3×3 k-mesh, spin-polarised, light settings): 44 s on 16 vCPUs (AMD EPYC).", "The learned potential PET-OMat, finite-difference Hessian to precondition DFT's relaxation, 2 runs (8 atoms): 11 to 12 s each on 4 vCPUs (AMD EPYC).", "VASP, rVV10 relaxation, 2 runs (8 atoms, 3 steps): 70 s (45 k-points) and 2.1 min (5×5×5 k-mesh) on 16 vCPUs.", "VASP, rVV10 single point with band energies (8 atoms, 5×5×5 k-mesh, bands at 255 k-points): 3.1 min on 16 vCPUs (AMD EPYC).", "Together these used 1.9 vCPU-hours."]}}